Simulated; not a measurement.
{"formula": "YGaSi", "space_group": "Imma", "property": "electric field gradients and quadrupole couplings", "method": {"name": "r²SCAN", "program": "dft", "known_error": "In our tests on 74 crystals, 83 quadrupole couplings of various elements lay typically 10% from the measured ones, and within 25% four times in five, though small ones can be far off."}, "notes": ["The gradients are for atoms at rest. Vzz is the tensor's principal value of largest size. A coupling is the size of eQVzz/h, for the isotope's tabulated quadrupole moment Q (Stone, IAEA, INDC(NDS)-0833, 2021)."], "caution": "Some of these results are doubtful; see the notes after them.", "values": {"sites": {"Y": {"Vzz_1e21_V_per_m2": 1.57, "asymmetry": 0.16}, "Ga": {"Vzz_1e21_V_per_m2": -0.76, "asymmetry": 0.67, "Vzz_axis": "along b", "isotope": "69Ga", "quadrupole_coupling_size_MHz": 3.15, "highest_NQR_line_MHz": 1.69}, "Si": {"Vzz_1e21_V_per_m2": 2.3, "asymmetry": 0.41}}}, "structure": {"cell": {"a": 4.116, "b": 4.138, "c": 13.954}, "sites": [["Y", "4e", 0, 0.25, 0.1315], ["Ga", "4e", 0, 0.25, 0.5416], ["Si", "4e", 0, 0.25, 0.7096]], "relaxed_in": "r²SCAN", "starting_structure": "a calculated one from the Alexandria database"}, "ground_state": {"method": "r²SCAN", "program": "dft", "energy_above_hull_meV_per_atom": 0, "magnetic_order": "none"}, "notes_on_the_results": {"notes": ["By Löwdin's projections, Ga's p orbital along the axis of Vzz holds 0.81 electrons, and the two across it 0.83 each on average. These counts move charge from anions to cations, so they compare only between sites with like neighbours, and to about 0.03 electron. In our tests an imbalance of under 0.2 electron followed the gradient poorly.", "At Y and Si, a coarser mesh of k-points may change the gradient by up to a quarter, or by 0.04 × 10²¹ V/m² where it is small.", "The remaining notes are on the crystal's structure and ground state.", "The crystal's relaxation began in space group C2/m with 6 atoms in the primitive cell, and ended within 0.03 Å of the higher symmetry of space group Imma."]}, "run_times": {"this_property": ["r²SCAN single point with electric field gradients, 2 runs (6 atoms): 14 s (1,664 k-points) and 16 s (3,200 k-points) on 16 vCPUs (AMD EPYC).", "r²SCAN single point (6 atoms, 720 k-points): 23 s on 4 vCPUs (AMD EPYC).", "Together these used 9.5 vCPU-minutes."]}}